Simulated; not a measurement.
{"formula": "Pd6AuBi2", "space_group": "C2/m", "property": "Mössbauer parameters", "of": {"nucleus": "197Au"}, "method": {"name": "r²SCAN", "program": "dft", "known_error": "Those of linear gold(I) were 11 to 38% too small, and those of square-planar gold(III) up to 1.9 mm/s off, most of all where the measured one is near zero."}, "notes": ["Spin–orbit coupling is left out, which can move the gradients at and beside Au and Bi. In our tests it moved some heavy elements' by next to nothing, and Bi's in Bi₂Se₃ by over half."], "structure": {"cell": {"a": 8.815, "b": 4.277, "c": 8.56, "beta": 103}, "sites": [["Pd", "4i", 0.0084, 0, 0.3358], ["Pd", "4i", 0.3398, 0, 0.103], ["Pd", "4i", 0.3421, 0, 0.4428], ["Au", "2a", 0, 0, 0], ["Bi", "4i", 0.3153, 0, 0.7568]], "relaxed_in": "r²SCAN", "starting_structure": "a calculated one from the Alexandria database"}, "values": {"sites": {"Au": {"isomer_shift_mm_per_s": null, "quadrupole_splitting_mm_per_s": -1.06, "Vzz_1e21_V_per_m2": -9.21, "asymmetry": 0.72, "Vzz_axis": "at 50° to its shortest bond (to Pd)"}}}, "ground_state": {"method": "r²SCAN", "program": "dft", "energy_above_hull_meV_per_atom": 22, "magnetic_order": "none"}, "notes_on_the_results": {"notes": ["The parameters are for atoms at rest. Velocities are for the γ ray of 77.3 keV. The splitting has the sign of eQVzz, for the ground level's tabulated quadrupole moment Q of +547 mb (Stone, IAEA, INDC(NDS)-0833, 2021).", "At Au the isomer shift comes out as +1.19 mm/s.", "By Löwdin's projections in the DFT code, Au's d orbitals hold 9.75 electrons, and dxy + dx²−y² − (dxz + dyz)/2 − dz² is 0.00, with z along the axis of Vzz. These counts move charge from anions to cations, so they compare only between sites with like neighbours, and to about 0.03 electron. A positive imbalance makes Vzz more positive, but uneven p orbitals, which aren't counted, often outweigh it.", "The isomer shift is against a source in Pt, from the density at the nucleus by a straight line that is fitted to the measured shifts of 12 sites. It misses those by nearly a fifth of their range, so the shift isn't given as a value."]}, "run_times": {"this_property": ["r²SCAN single point with electric field gradients (9 atoms, 2,560 k-points): 44 s on 16 vCPUs (Intel Xeon).", "r²SCAN single point with electric field gradients on a coarser k-mesh as a check (9 atoms, 1,296 k-points): 3.4 min on 4 vCPUs (Intel Xeon).", "r²SCAN single point (9 atoms, 576 k-points): 17 s on 16 vCPUs (AMD EPYC).", "Together these used 30 vCPU-minutes."]}}